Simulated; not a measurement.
{"material": "HfO2 with Ca on 3.12% of the cation sites and compensating vacancies on 1.56% of the O sites, as a (001) film at +3% biaxial strain", "wanted": "its permittivity, stiffness and piezoelectric constants", "series": ["Fluorite oxides with 1 Ca on cation sites and 1 anion vacancy, in a cell of 32 formula units, as a (001) film at +3% strain: the host changes", "HfO2 with 1 X on cation sites and 1 anion vacancy, in a cell of 32 formula units, as a (001) film at +3% strain: the element X changes", "HfO2 with 1 Ca on cation sites and 1 anion vacancy, in a cell of 32 formula units, as a (001) film: the strain changes"], "method": "Plane-wave PAW DFT in our DFT code, at 0 K, in a neutral periodic cell of 32 formula units, Hf31CaO63, with a smooth cutoff centred at 570 eV (510 in HSE06). Structures were searched with the learned potential PET-MAD, and relaxed on the forces of r²SCAN+rVV10. The cations are in one fixed quasi-random arrangement. Vacancies and guest anions are on the lowest sites that a search of each stress-free phase found. The search for the tetragonal phase leans against forms in which Hf and Zr lose their eighth bond, so such a form can lie lower. The film is a bulk cell with no surfaces, whose plane is held at this strain from the same composition's stress-free polar phase (positive is tensile). It can stretch and shear out of that plane. The other phases are clamped to that plane, each in the lowest of the orientations that fit it best. One that wasn't found may last in an orientation that fits less well. Values in r²SCAN, PBEsol and LDA are each relaxed again in that functional, on its own lattice. Gaps are between the last filled and the first empty level on four k-points that include Γ, after a search for lower electronic states, and HSE06's are on the r²SCAN+rVV10 structures. Optical permittivities and Born charges are by perturbation theory, on k-points that our DFT code refines. The ions' harmonic response, the stiffness and the Berry phases are by finite differences on the k-point (¼, ¼, ¼).", "definitions": "Permittivities are relative and at fixed strain, stiffnesses are at fixed field, and piezoelectric constants are the proper ones. All are those of one domain, with no part from moving walls, hopping defects or a change of phase. Axes 1, 2 and 3 are x, y and z, which lie along or near each cell's a, b and c. In the polar phase a is the long axis, and c points along the polarisation as counted from the fluorite structure. The tetragonal phase has a cell like the fluorite's, and its fourfold axis is that of its largest shift, which is usually a. d33f is along the normal of the film, with the plane across it clamped. A mean is a third of the trace. Stiffnesses are the slopes of the stress in the strained state, and C13 is that of σ3. The effective polar frequency is that at which one vibration with all the Born charges' strength would give the ions' part of the permittivity. The shifts are means along axis 3, for a field or a strain along it, and linearity is tested only there. Coordinations are Hoppe's effective ones.", "known_errors": ["Mean errors of r²SCAN+rVV10 against measurements at room temperature, with marks that were set beforehand: monoclinic and polar fluorites' static permittivity, 17% on 4 values (mark 25%); bulk yttria-stabilised zirconia's static permittivity, 21% on 4 values (mark 20%) and 44% on 1 change with doping, which misses; doped tetragonal and cubic films' static permittivity, 41% on 6 values (mark 25%), which misses; yttria-stabilised zirconia's optical permittivity, 9% on 1 value (mark 10%).", "For HfO2 and its alloys alone, the sizes were off by these amounts: static permittivity −31 to +145% (8 values).", "For ZrO2 and its alloys alone, the sizes were off by these amounts: static permittivity −11 to +27% (6 values); optical permittivity +9% (1 value).", "Laboratories differ by up to about half on these permittivities. Stiffnesses, piezoelectric constants, strained films and uncompensated vacancies weren't checked against measurements.", "Against denser k-meshes, in one or two doped cells, the semilocal permittivities, stiffnesses and e33 moved by 0.2% at most, and the shears' e by under 2%, but the one k-point splits tetragonal HfO2's two equal principal values by up to 6%.", "In 16 polar cells VASP, along our DFT code's patterns of shifts, differed on average by 2.9% in the ions' part of ε33, 3.7% in e33 and 0.6% in C33.", "In 3 doped hafnias, the standard deviation between two or three quasi-random arrangements was 0 to 2% in the monoclinic phase's mean static permittivity, 1 to 5% in the polar one's, 18 to 39% in the tetragonal one's and 7 to 43% in e33.", "In 5 doped zirconias, the standard deviation between two or three quasi-random arrangements was 0 to 1% in the monoclinic phase's mean static permittivity, 1 to 10% in the polar one's, 2 to 7% in the tetragonal one's and 3 to 32% in e33."], "doubts": ["Some of these results are doubtful; see the notes after them."], "phases": {"polar orthorhombic (Pca2₁)": {"mean_static_permittivity": {"r²SCAN+rVV10": 25.2, "PBEsol": 27.0, "LDA": 24.7}, "static_permittivity_normal_to_the_film": {"r²SCAN+rVV10": 26.4, "PBEsol": 27.9, "LDA": 24.6}, "static_permittivity_11_22_33": {"r²SCAN+rVV10": [20.4, 28.8, 26.4], "PBEsol": [21.8, 31.4, 27.9], "LDA": [21.1, 28.2, 24.6]}, "mean_optical_permittivity": {"r²SCAN+rVV10": 4.64, "PBEsol": 5.04, "LDA": 5.08}, "e33_C_per_m2": {"r²SCAN+rVV10": -2.54, "PBEsol": -2.52, "LDA": -2.29}, "e31_C_per_m2": {"r²SCAN+rVV10": -4.2, "PBEsol": -4.25, "LDA": -3.02}, "e32_C_per_m2": {"r²SCAN+rVV10": -2.37, "PBEsol": -2.41, "LDA": -1.95}, "e15_C_per_m2": {"r²SCAN+rVV10": -0.8, "PBEsol": -0.83, "LDA": -0.63}, "e24_C_per_m2": {"r²SCAN+rVV10": 0.22, "PBEsol": 0.25, "LDA": 0.37}, "d33f_pm_per_V": {"r²SCAN+rVV10": -8.37, "PBEsol": -9.06, "LDA": -6.92}, "C11_C22_C33_GPa": {"r²SCAN+rVV10": [139, 341, 333], "PBEsol": [131, 322, 318], "LDA": [239, 355, 338]}, "C23_C13_C12_GPa": {"r²SCAN+rVV10": [92, 32, 19], "PBEsol": [89, 32, 18], "LDA": [105, 73, 63]}, "C44_C55_C66_GPa": {"r²SCAN+rVV10": [82, 45, 91], "PBEsol": [76, 39, 85], "LDA": [83, 64, 100]}, "gap_eV": {"r²SCAN+rVV10": 3.97, "PBEsol": 3.6, "LDA": 3.46, "HSE06": 5.14}, "lattice_constants_A": {"r²SCAN+rVV10": [5.392, 5.172, 4.983], "PBEsol": [5.389, 5.172, 4.98], "LDA": [5.341, 5.13, 4.925]}, "no_value": {"r²SCAN": "It relaxed to a structure nearer to the monoclinic phase. It ended 0.08 Å rms from the pure monoclinic phase, with 0 atoms over 0.7 Å from its sites, and 9% of the way to the tetragonal phase."}, "what_explains_them_in_r²SCAN+rVV10": {"angles_deg": [90.0, 89.7, 90.0], "volume_per_cation_site_A3": 34.74, "density_g_per_cm3": 9.829, "by_element": {"Ca": {"coordination": 5.9, "bond_A": 2.33, "bader_charge_e": 1.59, "mean_born_charge_e": 2.53, "shift_against_O_pm_per_MV_per_cm": 1.02, "shift_against_O_pm_per_percent_of_strain": -2.71}, "Hf": {"coordination": 6.4, "bond_A": 2.139, "bader_charge_e": 2.73, "mean_born_charge_e": 5.16, "shift_against_O_pm_per_MV_per_cm": 0.97, "shift_against_O_pm_per_percent_of_strain": -1.63}, "O": {"coordination": 3.3, "bond_A": 2.143, "bader_charge_e": -1.37, "mean_born_charge_e": -2.58}}, "mean_stress_in_the_plane_GPa": 11.4, "anions'_mean_polar_shift_A": 0.235, "vacancies'_and_guest_anions'_sites": [{"what": "anion vacancy", "bonded_sites": ["Ca", "Hf", "Hf"], "nearest_dopant_A": 2.1}], "effective_polar_frequency_per_cm": 268, "ions'_part_of_the_permittivity_33": {"linear": 21.8, "between fields of ±1 MV/cm": 21.9}, "with_the_ions_clamped": {"e33_C_per_m2": 0.5, "C33_GPa": 414}, "ions'_part_of_e33_C_per_m2": {"linear": -3.04, "between strains of ±0.5%": -3.05}}}, "tetragonal (P4₂/nmc)": {"not_found": "It relaxed to a structure nearer to the polar phase. It ended 0.10 Å rms from the pure polar phase, with 0 atoms over 0.7 Å from its sites, and 13% of the way to the Pbcn phase."}, "monoclinic (P2₁/c)": {"orientation": "It has its long axis (when stress-free) in the film's plane and its twofold axis in the film's plane.", "mean_static_permittivity": {"r²SCAN+rVV10": 17.5, "r²SCAN": 18.0, "PBEsol": 18.5, "LDA": 17.5}, "static_permittivity_normal_to_the_film": {"r²SCAN+rVV10": 19.1, "r²SCAN": 19.6, "PBEsol": 20.2, "LDA": 19.3}, "static_permittivity's_principal_values": {"r²SCAN+rVV10": [15.0, 18.4, 19.3], "r²SCAN": [15.5, 18.9, 19.7], "PBEsol": [15.9, 19.3, 20.3], "LDA": [15.0, 18.3, 19.4]}, "mean_optical_permittivity": {"r²SCAN+rVV10": 4.5, "r²SCAN": 4.47, "PBEsol": 4.87, "LDA": 4.89}, "gap_eV": {"r²SCAN+rVV10": 4.3, "r²SCAN": 4.41, "PBEsol": 3.89, "LDA": 3.8, "HSE06": 5.46}, "lattice_constants_A": {"r²SCAN+rVV10": [5.392, 5.172, 5.086], "r²SCAN": [5.409, 5.185, 5.1], "PBEsol": [5.389, 5.172, 5.087], "LDA": [5.341, 5.13, 5.043]}, "what_explains_them_in_r²SCAN+rVV10": {"angles_deg": [90.0, 99.6, 90.0], "volume_per_cation_site_A3": 34.96, "density_g_per_cm3": 9.768, "by_element": {"Ca": {"coordination": 5.9, "bond_A": 2.275, "bader_charge_e": 1.57, "mean_born_charge_e": 2.53, "shift_against_O_pm_per_MV_per_cm": 0.57}, "Hf": {"coordination": 6.6, "bond_A": 2.128, "bader_charge_e": 2.72, "mean_born_charge_e": 5.1, "shift_against_O_pm_per_MV_per_cm": 0.58}, "O": {"coordination": 3.4, "bond_A": 2.132, "bader_charge_e": -1.36, "mean_born_charge_e": -2.55}}, "mean_stress_in_the_plane_GPa": 3.7, "vacancies'_and_guest_anions'_sites": [{"what": "anion vacancy", "bonded_sites": ["Ca", "Hf", "Hf"], "nearest_dopant_A": 2.1}], "effective_polar_frequency_per_cm": 334, "ions'_part_of_the_permittivity_33": {"linear": 14.6, "between fields of ±1 MV/cm": 14.6}}}}, "changes": {"from": "HfO2 with Ca on 3.12% of the cation sites and compensating vacancies on 1.56% of the O sites, as a (001) film at 0% biaxial strain", "the polar phase's static permittivity normal to the film": {"r²SCAN+rVV10": 4.7, "PBEsol": 5.2, "LDA": 3.2, "methods_agree_on_the_sign": "yes"}, "the polar phase's e33, in C/m²": {"r²SCAN+rVV10": -1.24, "PBEsol": -1.3, "LDA": -0.93, "methods_agree_on_the_sign": "yes"}, "the polar phase's d33 with its plane clamped, in pm/V": {"r²SCAN+rVV10": -5.11, "PBEsol": -5.85, "LDA": -3.48, "methods_agree_on_the_sign": "yes"}}, "r²SCAN+rVV10_structure_of_the_polar_phase": {"cell_A": [[10.785, 0.0, 0.0], [0.0, 10.344, 0.0], [0.057, -0.004, 9.967]], "fractional_positions": {"Ca": "0.9871 0.9902 0.9958", "Hf": "0.9843 0.9936 0.4988; 0.0148 0.7599 0.7519; 0.0135 0.7567 0.2470; 0.9800 0.4942 0.9927; 0.9798 0.4998 0.5049; 0.0149 0.2576 0.7498; 0.0108 0.2698 0.2713; 0.7694 0.9926 0.7495; 0.7672 0.9927 0.2472; 0.7364 0.7600 0.0025; 0.7336 0.7590 0.4987; 0.7625 0.4920 0.7507; 0.7659 0.4936 0.2480; 0.7315 0.2519 0.9971; 0.7301 0.2532 0.4992; 0.4839 0.9896 0.0018; 0.4821 0.9912 0.5015; 0.5184 0.7578 0.7508; 0.5152 0.7571 0.2518; 0.4886 0.4974 0.9976; 0.4845 0.4936 0.4976; 0.5153 0.2562 0.7490; 0.5157 0.2552 0.2502; 0.2632 0.9867 0.7561; 0.2634 0.9892 0.2543; 0.2342 0.7541 0.9991; 0.2310 0.7551 0.4985; 0.2672 0.4956 0.7465; 0.2662 0.4900 0.2480; 0.2533 0.2603 0.9910; 0.2359 0.2542 0.5012", "O": "0.8582 0.8523 0.8699; 0.8922 0.8609 0.6246; 0.8587 0.8642 0.3788; 0.8776 0.8437 0.1309; 0.9306 0.5912 0.8203; 0.8152 0.5949 0.5744; 0.9293 0.5938 0.3267; 0.8149 0.5882 0.0707; 0.8566 0.3603 0.8787; 0.8913 0.3631 0.6287; 0.8595 0.3588 0.3788; 0.9025 0.3609 0.1296; 0.9221 0.1008 0.8085; 0.8150 0.0908 0.5657; 0.9352 0.0937 0.3174; 0.8160 0.1010 0.0805; 0.6104 0.8912 0.8783; 0.6406 0.8884 0.6273; 0.6072 0.8879 0.3785; 0.6367 0.8929 0.1275; 0.6793 0.6543 0.8256; 0.5667 0.6561 0.5729; 0.6810 0.6556 0.3230; 0.5679 0.6578 0.0760; 0.6084 0.3899 0.8748; 0.6408 0.3880 0.6258; 0.6087 0.3894 0.3756; 0.6460 0.3858 0.1265; 0.6757 0.1543 0.8232; 0.5660 0.1545 0.5744; 0.6785 0.1551 0.3245; 0.5626 0.1554 0.0738; 0.3641 0.8578 0.8799; 0.3897 0.8611 0.6306; 0.3587 0.8579 0.3799; 0.3910 0.8598 0.1296; 0.4317 0.5953 0.8237; 0.3179 0.5935 0.5725; 0.4297 0.5906 0.3210; 0.3159 0.5863 0.0713; 0.3650 0.3623 0.8694; 0.3932 0.3596 0.6217; 0.3578 0.3570 0.3721; 0.3982 0.3608 0.1212; 0.4230 0.0987 0.8323; 0.3159 0.0942 0.5806; 0.4284 0.0926 0.3269; 0.3060 0.0921 0.0792; 0.1224 0.8783 0.8714; 0.1391 0.8921 0.6239; 0.1074 0.8865 0.3766; 0.1453 0.8788 0.1319; 0.1792 0.6493 0.8253; 0.0680 0.6568 0.5767; 0.1817 0.6522 0.3253; 0.0693 0.6465 0.0774; 0.1122 0.3858 0.8851; 0.1452 0.3856 0.6318; 0.1089 0.3968 0.3839; 0.1491 0.3494 0.1366; 0.1700 0.1468 0.8433; 0.0667 0.1597 0.5726; 0.1751 0.1524 0.3266"}}, "notes_on_the_results": {"doubts": ["The polar phase's softest strain has a modulus of 40 GPa in r²SCAN+rVV10, 33 GPa in PBEsol and 58 GPa in LDA, so the constants d that involve it are uncertain."]}, "run_times": ["one phase's search with PET-MAD, and its r²SCAN+rVV10 relaxations in our DFT code, 6 runs (95 atoms): 601 to 2,834 s each on 4 vCPUs (AMD EPYC).", "one phase's r²SCAN+rVV10 relaxations in our DFT code as a clamped film, with starts and steps from PET-MAD, 3 runs (95 atoms): 144 to 218 s each on 8 vCPUs (AMD EPYC).", "r²SCAN+rVV10 relaxations and responses to fields and strains, for 2 phases, in our DFT code (95 atoms): 2,052 s on 16 vCPUs (AMD EPYC).", "the phases relaxed again in r²SCAN, in our DFT code, with steps from PET-MAD (95 atoms): 242 s on 8 vCPUs (AMD EPYC).", "r²SCAN relaxations and responses to fields and strains, for 1 phase, in our DFT code (95 atoms): 637 s on 16 vCPUs (AMD EPYC).", "the phases relaxed again in PBEsol, in our DFT code, with steps from PET-MAD (95 atoms): 127 s on 8 vCPUs (AMD EPYC).", "PBEsol relaxations and responses to fields and strains, for 2 phases, in our DFT code (95 atoms): 1,317 s on 16 vCPUs (AMD EPYC).", "the phases relaxed again in LDA, in our DFT code, with steps from PET-MAD (95 atoms): 175 s on 8 vCPUs (AMD EPYC).", "LDA relaxations and responses to fields and strains, for 2 phases, in our DFT code (95 atoms): 991 s on 16 vCPUs (AMD EPYC).", "HSE06 single points in our DFT code, with a search for lower electronic states (95 atoms): 22 s on one H200."]}